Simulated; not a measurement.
{"defect": "a dangling bond on O, backed by three Hf", "passivant": "Cl in place of the O", "place": "1.5 Å into the amorphous HfO₂ from interface 2, monolayer MoS₂ over amorphous HfO₂", "stack": "amorphous HfO₂ on monolayer MoS₂", "series": ["one dangling bond's passivants (at H196, a dangling bond on O, backed by three Hf) in a stack of amorphous HfO₂ on monolayer MoS₂, by the passivant", "Cl in place of the O on the dangling bonds in a stack of amorphous HfO₂ on monolayer MoS₂", "Cl in place of the X (X is the site's own atom), at the dangling bond that H196 leaves in a stack of amorphous HfO₂ on monolayer MoS₂, and in stacks of the same bonding, by the sheet's metal"], "model": "The clean cell has 198 atoms and is 12.7 × 11.0 Å in the plane. It repeats 6 Å of monolayer MoS₂ and 13 Å of amorphous HfO₂, with no vacuum. The periodic stack alternates unstrained monolayer MoS₂ with amorphous HfO₂, whose outermost O atoms are 11 Å apart, across van der Waals gaps. One S atom has a weak bond of 2.9 Å to an exposed Hf. The oxide's faces have 2.9 hydroxyl groups per nm². The oxide was melted and quenched alone, between flat walls, on the learned potential NEP89, and then annealed on the learned potential PET-MAD, while a restraint kept the film from polarising along the normal. This one was chosen from 8 that r²SCAN+rVV10 relaxed, by their energies, gaps, built-in fields and odd coordinations. r²SCAN+rVV10 aged it by keeping whichever of 252 local disturbances lowered it without ordering the glass further, and relaxed its atoms and its period. It is one model of many possible local structures.", "method": "Plane-wave PAW DFT in our DFT code, with waves that fade out about a cutoff of 510 eV and end at 561, the one k-point (¼, ¼, ¼) and 0.01 eV of Gaussian smearing. The meta-GGA r²SCAN and the screened hybrid HSE06 each relaxed all the atoms, at a fixed lattice. In this stack r²SCAN has rVV10 and HSE06 has D3(BJ), and the others have no dispersion. In the model that corrects for periodic images, the sheet has its bulk crystal's permittivities over one layer's spacing, and a further 0.6 Å of vacuum, with smoothed edges, parts it from the insulator on each side. That width was fitted to the far atoms' potentials in 58 charged states of such stacks with glasses, and in five with h-BN. The learned potential PET-MAD, which knows no charge, relaxed 10 starts of the bare defect and 12 with the passivant, and proposed their forms. Rough neutral single points, and then the relaxed states' orbitals, suggested which charges could be stable with the Fermi level between about -0.9 and 3.7 eV on HSE06's scale below. No charge past ±4 was tried, nor past ±2 in a cell that differs from the clean one only by an O atom or an added H. r²SCAN relaxed the likeliest forms, and any that were built by rule, with the charge +1, 0 or −1 when bare and +2, +1 or 0 with the passivant. HSE06 relaxed the lowest of them, and further starts. Each charge's lowest state was then solved again with a free spin and a search for lower electronic states. A charge counts only if it stays at the defect, and its periodic images are removed by this study's own solution of Komsa and Pasquarello's model for layered dielectrics. The single points are only of the charges that HSE06 holds. So small a cell can't show a shallow level. A layer's band edges are calculated apart, in the same functional on a k-mesh, and lined up by the potential at its inner atoms. They are the bulk material's, and lack a thin layer's confinement, though a monolayer's are those of the lone sheet. A crystal's have r²SCAN's shift from spin–orbit coupling, which nothing else has, and a glass's lie in the tails of its bands. No energy has vibrations or temperature.", "known_errors": "Against 10 measured activation energies of H₂'s reaction with dangling bonds and of the H's loss, with zero-point terms, HSE06 was 0.35 eV off on average (16% of their size). That missed our marks, but beat predicting no change between like cases. The others' mean misses were: HISS 0.36 eV (17%), r²SCAN 0.39 eV (18%). At the Si and Ge of a channel, its barriers counted from H₂ in the gas were on average 0.33 eV too low (21%), and its energies to free an H atom 0.48 eV too high (18%). Some of the measured barriers count from H₂ dissolved in the oxide, which could move that first error by 0.1 eV (6%) either way. Those are all in Si, SiGe, SiC or SiO₂, and no other material's, passivant's or step's energy was checked. r²SCAN's anharmonic X–H stretches were on average 2.6% from 12 measured ones, some of them on free surfaces. That failed our check, as it did no better between like cases than predicting no change. Against 10 measured levels of dangling bonds at Si and SiC under SiO₂, HSE06 was 0.58 eV off on average (28% of the gap). That failed our check, as it did no better between like cases than predicting no change. On Si its +1/0 levels were on average 0.31 eV too low (28%), and its 0/−1 levels 0.13 eV too high (12%). On SiC those of a C adatom over a second-layer C, which may not be the measured centre, were 2.01 eV too high (62%). Against 46 measured levels of main-group defects in bulk crystals, placed in the middle of such stacks' channels, HSE06 gave a value for 43, and was 0.13 eV off on average (7% of the gap). That missed our marks, but beat predicting no change between like cases. Against 24 measured levels of transition metals placed likewise, HSE06 was 0.18 eV off on average (13% of the gap). That passed our check. Against 9 measured levels in insulators, which are less surely assigned, HSE06 gave a value for 7, and was 0.54 eV off on average (8% of the insulator's calculated gap), mostly too low. That missed our marks, but beat predicting no change between like cases. Against 36 measured valence offsets at insulators, HSE06 was 0.73 eV off on average (36% of their size), mostly too low. That missed our marks, but beat predicting no change between like cases. HSE06's isotropic hyperfine couplings were a median of 22% from 9 measured ones. That missed our marks, but beat predicting no change between like cases. A 4×4 k-mesh moved r²SCAN's formation energies of seven defects by up to 0.03 eV (about 1%) in a stack on Si that is 12 Å wide, and a Si vacancy's by 0.18 eV (about 5%) in one of 11 Å. The search for forms had one round unless the method says two, and it can miss a lower one, above all in a glass. After one round, a harder search put some charge over 0.1 eV lower in r²SCAN in 18 of 70 random defects, by 0.55 eV on average (19% of those formation energies) and up to 1.3. After two, a third round did so in 8 of 50 others, by 0.47 eV on average (23% of those formation energies) and up to 1.0. A state with fewer than two unpaired electrons had our DFT code's light search for lower electronic states, and its standard one lowered none of 180 such states. In 139 defects, VASP's r²SCAN levels on the same structures differed by 0.02 eV on average (0.8% of the first layer's HSE06 gap). In 73 cases drawn at random, a wider search from another seed found a passivated form over 0.1 eV lower in r²SCAN for 21, by up to 3.44 eV (74% of its binding energy). In 69 cases, VASP's r²SCAN binding energy on the same structures differed by 0.03 eV on average (0.5%).", "notes": ["Where a charge has rebonded, that goes into its binding and reaction energies too.", "Bare: In HSE06's charge +1 every held start rebonded, so that the defect left the site at which it was made, or spread into the glass. A level to a charge that stayed includes that rearrangement, which needn't be undone when the carrier returns.", "Bare: The defect may have further levels in its own layer's wider gap, since a charge whose orbital lies in the bands of monolayer MoS₂ can't be kept on it here.", "With the passivant: Other charges were tried only in r²SCAN, which gave none that HSE06 took up. This cell can't show a shallow level.", "With the passivant: The defect may have further levels in its own layer's wider gap, since a charge whose orbital lies in the bands of monolayer MoS₂ can't be kept on it here."], "conventions": "Edges, levels and orbitals count from each functional's own valence edge of monolayer MoS₂, where that layer comes nearest to the bare defect. A built-in field makes that edge vary with depth, which moves any energy that changes the charge. A binding energy is what it takes to remove the passivant, and a reaction energy is negative where passivation gives energy off. An energy at an edge or at mid-gap has the Fermi level there in monolayer MoS₂, and each defect in its lowest held charge. Atoms keep their numbers in the clean stack, added ones follow those, and z runs across the layers. Each near atom is at its periodic image nearest the defect, so a bond may cross the cell's edge. An IAO charge is an atom's charge in our DFT code's intrinsic atomic orbitals.", "band_edges_eV": {"HSE06": {"monolayer MoS₂": {"valence": 0.0, "conduction": 2.12}, "amorphous HfO₂": {"valence": -0.9, "conduction": 4.65}}, "HISS": {"monolayer MoS₂": {"valence": 0.0, "conduction": 2.14}, "amorphous HfO₂": {"valence": -1.32, "conduction": 5.03}}, "TASK": {"monolayer MoS₂": {"valence": 0.0, "conduction": 1.76}, "amorphous HfO₂": {"valence": -0.41, "conduction": 4.91}}, "r²SCAN": {"monolayer MoS₂": {"valence": 0.0, "conduction": 1.73}, "amorphous HfO₂": {"valence": -0.49, "conduction": 3.92}}}, "reaction_energy_at_mid-gap_eV": {"exchanging atoms with Cl₂ molecules and O₂ molecules": {"HSE06": -0.52, "HISS": -0.26, "r²SCAN": -0.07}}, "effect on the gap of monolayer MoS₂": {"bare, it has a deep level in the gap, with a charge that has rebonded; with the passivant, it is neutral across the gap": ["HSE06", "HISS", "r²SCAN"]}, "lowest_held_charges_as_the_Fermi_level_rises_through_that_gap": {"bare": {"HSE06": ["+1", "−1"], "HISS": ["+1", "−1"], "TASK": ["+1", "−1"], "r²SCAN": ["+1", "−1"]}, "passivated": {"HSE06": ["0"], "HISS": ["0"], "r²SCAN": ["0"]}}, "charge_transition_levels_eV": {"bare": {"+1/0, which are never the lowest together in HSE06": {"HSE06": 0.82, "HISS": 0.91, "TASK": 0.35, "r²SCAN": 0.23}, "+1/−1": {"HSE06": 0.59, "HISS": 0.66, "TASK": 0.24, "r²SCAN": 0.17}, "0/−1, which are never the lowest together in HSE06": {"HSE06": 0.37, "HISS": 0.4, "TASK": 0.12, "r²SCAN": 0.11}}, "passivated": "No deep level was found."}, "agreement_of_the_functionals": {"all_give_the_reaction_with_the_elements_one_sign": true, "all_give_one_effect_on_the_gap": true}, "bare_at_mid-gap_in_HSE06": [{"charge": "−1", "net_spin_moment_mu_B": 0, "atoms": [{"atom": "O189", "bonds_angstrom": {"Hf81": 2.069, "Hf82": 2.149, "Hf49": 2.237}, "bond_angles_degrees": [90.1, 100.3, 106.1], "iao_charge": -0.82, "iao_charge_in_the_clean_stack": -0.79}], "largest_move_of_a_host_atom_angstrom": {"within 5 Å": 0.24, "beyond": 0.11}, "localised_orbitals": [{"eV": -0.6, "spin": "both", "filling": 1.0, "share_on_the_near_atoms": 0.61, "largest_shares": {"O189": 0.24, "O131": 0.18, "O136": 0.07, "O146": 0.05}}], "included_correction_for_periodic_images_eV": 0.05}], "passivated_in_HSE06": [{"charge": "0", "net_spin_moment_mu_B": 0, "atoms": [{"atom": "Cl199", "bonds_angstrom": {"Hf81": 2.576, "Hf82": 2.728, "Hf49": 2.884}, "bond_angles_degrees": [72.3, 80.0, 86.0], "iao_charge": -0.32}], "new_bonds_angstrom": {"Hf49–Cl199": 2.88, "Hf81–Cl199": 2.58, "Hf82–Cl199": 2.73}, "largest_move_of_a_host_atom_angstrom": {"within 5 Å": 0.21, "beyond": 0.18}, "included_correction_for_periodic_images_eV": -0.01, "near_atoms_angstrom": {"Cl199": [0.0, 0.0, 0.0], "Hf81": [1.42, -1.35, -1.68], "O131": [-0.71, 2.06, -1.63], "Hf82": [1.49, 1.78, -1.43], "S47": [0.33, 1.41, 2.48], "O96": [-0.96, -1.47, -2.28], "Hf49": [-1.79, 0.49, -2.21], "O136": [2.82, 0.03, -0.86], "O97": [0.42, -2.87, -0.65], "O142": [1.13, 0.27, -2.85], "S37": [-1.28, -1.42, 2.44], "H195": [-2.97, -1.61, 0.35], "S44": [1.91, -1.43, 2.42], "O109": [-3.2, 1.06, -0.64], "H197": [-3.03, 1.94, -0.29], "H198": [0.81, -3.66, -0.26], "O101": [-3.14, -2.35, -0.24]}}], "charges_tried_and_not_held_with_the_passivant": {"r²SCAN": {"+2": "a hole lay in the stack's own filled states, wholly or in part", "+1": "a hole lay in the stack's own filled states, wholly or in part"}}, "run_times": ["r²SCAN relaxation in our DFT code, 6 runs (197 to 198 atoms): 98 to 361 s each on 16 vCPUs (AMD EPYC).", "search of the defect's forms with the learned potential PET-MAD, 2 runs (197 atoms): 96 to 155 s each on 16 vCPUs (AMD EPYC).", "r²SCAN single point with a search for lower states in our DFT code, 4 runs (197 to 198 atoms): 205 to 454 s each on 16 vCPUs (AMD EPYC).", "r²SCAN rough single points on the proposed forms in our DFT code, 3 runs (197 atoms): 59 to 323 s each on 16 vCPUs (AMD EPYC, Intel Xeon, Intel Xeon Platinum 8259CL).", "HSE06 relaxation in our DFT code (198 atoms): 648 s on 16 vCPUs (AMD EPYC).", "HSE06 single point with a search for lower states in our DFT code, 4 runs (197 to 198 atoms): 53 to 67 s each on one H200.", "HSE06 relaxation in our DFT code, 3 runs (197 atoms): 21 to 33 s each on one H200.", "HISS single point with a search for lower states in our DFT code, 3 runs (197 atoms): 68 to 92 s each on one H200.", "HISS single point with a search for lower states in our DFT code, 2 runs (197 to 198 atoms): 83 to 92 s each on one H100.", "TASK single point with a search for lower states in our DFT code, 4 runs (197 to 198 atoms): 255 to 525 s each on 16 vCPUs (AMD EPYC).", "r²SCAN relaxation in our DFT code, 6 runs (197 atoms): 14 to 31 s each on one H100.", "r²SCAN single point with a search for lower states in our DFT code (197 atoms): 28 s on one H100.", "HSE06 relaxation in our DFT code (197 atoms): 23 s on one H100.", "HSE06 single point with a search for lower states in our DFT code (197 atoms): 57 s on one H100."]}